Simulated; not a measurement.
{"formula": "C22H18Br2N2O8", "space_group": "C2/m", "property": "Bader charges", "method": {"name": "r²SCAN+rVV10, with Bader's analysis of the density", "program": "our DFT code", "known_error": "In our tests on over 100 crystals, our DFT code's and VASP's mean charges of an element differed by 0.01 e in the median, and by about 0.3 e at most, in perchlorates, where our DFT code's match a calculation with all the electrons."}, "notes": ["Sites are numbered by element in the order of the structure's list, and are given only where an element's atoms differ by 0.05 e or more.", "A Bader charge is not an oxidation state: in a salt it's usually smaller, and in an alloy it also counts how the atoms share the space.", "Our own script averages the atoms' charges, and gives any maximum of the density on a bond between two like atoms of a non-metal or metalloid to those atoms.", "The remaining notes are on the crystal's structure and ground state.", "In a crystal of molecules, the gap in r²SCAN+rVV10 was typically 35 to 45% narrower than by G₀W₀ in our tests."], "structure": {"cell": {"a": 29.903, "b": 9.319, "c": 3.782, "beta": 91.31}, "sites": [["C", "4g", 0, 0.1453, 0], ["C", "4i", 0.2718, 0, 0.7893], ["C", "4i", 0.3567, 0, 0.0785], ["C", "8j", 0.036, 0.0758, 0.1655], ["C", "8j", 0.0702, 0.1768, 0.3318], ["C", "8j", 0.1641, 0.3701, 0.9952], ["C", "8j", 0.2071, 0.37, 0.1428], ["H", "4g", 0, 0.2611, 0], ["H", "4i", 0.104, 0, 0.5138], ["H", "4i", 0.4249, 0, 0.0357], ["H", "8j", 0.0912, 0.4105, 0.6087], ["H", "8j", 0.1475, 0.2696, 0.9338], ["H", "8j", 0.2235, 0.2692, 0.204], ["O", "8j", 0.0643, 0.308, 0.2952], ["O", "8j", 0.1037, 0.1271, 0.5097], ["N", "4i", 0.4018, 0, 0.231], ["Br", "4i", 0.212, 0, 0.6088]], "relaxed_in": "r²SCAN+rVV10", "starting_structure": "a measured one from the Crystallography Open Database"}, "values": {"mean_charges_e": {"C": 0.32, "H": 0.3, "O": -1.26, "N": -1.2, "Br": -0.08}, "charges_of_unlike_sites_e": {"C1": -0.02, "C2": -0.11, "C3": 0.26, "C4": -0.03, "C5": 1.73, "C6": 0.0, "C7": 0.02, "H1": 0.14, "H2": 0.66, "H3": 0.49, "H4": 0.53, "H5": 0.11, "H6": 0.09}, "mean_basin_volumes_Å3": {"C": 9.2, "H": 4.2, "O": 16.8, "N": 12.5, "Br": 35.1}}, "ground_state": {"method": "r²SCAN+rVV10", "program": "our DFT code", "energy_above_hull_meV_per_atom": 214, "magnetic_order": "none"}, "notes_on_the_results": {"notes": ["The basins leave out 4% of the cell, where the density is under 0.001 electrons per bohr³."]}, "run_times": {"this_property": ["Our DFT code, r²SCAN+rVV10 single point with Bader charges (52 atoms, 72 k-points): 24 s on 16 vCPUs (AMD EPYC)."]}}